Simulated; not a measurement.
{"formula": "RbLiTlBi", "space_group": "R3m", "property": "electric field gradients and quadrupole couplings", "method": {"name": "r²SCAN+rVV10", "program": "dft", "known_error": "In our tests on 74 crystals, 83 quadrupole couplings of various elements lay typically 10% from the measured ones, and within 25% four times in five, though small ones can be far off."}, "notes": ["The gradients are for atoms at rest. Vzz is the tensor's principal value of largest size. A coupling is the size of eQVzz/h, for the isotope's tabulated quadrupole moment Q (Stone, IAEA, INDC(NDS)-0833, 2021, and for Bi arXiv:2503.19488). The gradients are calculated with harder PAW data than usual, which can change the gradients at elements other than Bi by about a tenth.", "Spin–orbit coupling is left out, which can move the gradients at and beside Tl and Bi. In our tests it moved some heavy elements' by next to nothing, and Bi's in Bi₂Se₃ by over half.", "The remaining notes are on the crystal's structure and ground state.", "Without spin–orbit coupling, the gap in r²SCAN+rVV10 of a compound of Pb, Bi or Po can be far wider than the real one, as it is in PbTe and Bi₂Te₃.", "With spin–orbit coupling a gap in r²SCAN+rVV10 is usually too narrow, so it needn't be nearer the real one than the gap without."], "structure": {"cell": {"a": 4.859, "c": 20.255}, "sites": [["Rb", "3a", 0, 0, 0], ["Li", "3a", 0, 0, 0.1968], ["Tl", "3a", 0, 0, 0.7859], ["Bi", "3a", 0, 0, 0.5369]], "relaxed_in": "r²SCAN+rVV10", "starting_structure": "a calculated one from the Alexandria database"}, "values": {"sites": {"Rb": {"Vzz_1e21_V_per_m2": -1.1, "asymmetry": 0.0, "isotope": "87Rb", "quadrupole_coupling_size_MHz": 3.55, "highest_NQR_line_MHz": 1.77}, "Li": {"Vzz_1e21_V_per_m2": 0.186, "asymmetry": 0.0, "isotope": "7Li", "quadrupole_coupling_size_MHz": 0.18, "highest_NQR_line_MHz": 0.09}, "Tl": {"Vzz_1e21_V_per_m2": -3.56, "asymmetry": 0.0}, "Bi": {"Vzz_1e21_V_per_m2": 16.7, "asymmetry": 0.0, "Vzz_axis": "along c", "isotope": "209Bi", "quadrupole_coupling_size_MHz": 170, "highest_NQR_line_MHz": 28.3}}}, "ground_state": {"method": "r²SCAN+rVV10", "program": "dft", "energy_above_hull_meV_per_atom": 27, "magnetic_order": "none"}, "notes_on_the_results": {"notes": ["By Löwdin's projections, Bi's p orbital along the axis of Vzz holds 1.34 electrons, and the two across it 1.36 each on average. These counts move charge from anions to cations, so they compare only between sites with like neighbours, and to about 0.03 electron. In our tests an imbalance of under 0.2 electron followed the gradient poorly.", "The remaining notes are on the crystal's structure and ground state.", "Spin–orbit coupling takes the ground state's density of states at the Fermi level from 0.00 to 0.03 per eV per atom."]}, "run_times": {"this_property": ["r²SCAN+rVV10 single point with electric field gradients (4 atoms, 320 k-points, 800 eV cutoff): 30 s on 4 vCPUs (Intel Xeon).", "r²SCAN+rVV10 single point (4 atoms, 320 k-points): 11 s on 4 vCPUs (Intel Xeon).", "Together these used 2.7 vCPU-minutes."]}}